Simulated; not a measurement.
{"formula": "CaNTe", "space_group": "P2_1/c", "property": "orbital make-up of the electronic states", "method": {"name": "r²SCAN+rVV10, with Löwdin's projections of the states", "program": "our DFT code", "known_error": "In our tests on 61 crystals, our DFT code and VASP agreed within 0.05 eV on a centre and 1 point on a share nine times in ten, but another choice of orbitals often changes a share by 10 to 60% of itself, and typically moves a centre by 0.1 eV, or by 0.3 for an early metal's d and 0.7 for a metal's p."}, "notes": ["Our DFT code projects the states on free atoms' orbitals, made orthogonal by Löwdin's method, and our own script averages over energy, so counts and shares are approximate.", "A shell's centre is the mean energy of the middle 80% of its filled states, over all its element's atoms, and its marks are the means around their 10% and 90% points. Its count includes its share of the bonds, so a formally empty shell has one too.", "What a shell has below the lowest energy that is counted, as in the 2s bands of N, O and F, is left out, so its count can be short.", "Energies are from the valence-band top, and states are counted down to −12 eV, or −17 for Te 5s. A shell may have gaps between its marks, so its centre is a mean and needn't be a level. Weight in a distant band can pull a mark far out, and the centre too.", "The shares of the highest filled and the lowest empty state are means over any states that are degenerate with them. Those within 0.3 eV can differ, since a flatter band nearby can outweigh that state.", "The rest of the states lies in shells that aren't named, such as most elements' outer s, or in no orbital, as between the atoms. Most metals' empty p shells aren't projected on, so their neighbours' counts and shares take in part of that weight.", "The empty d shell of Ca is projected on for the shares, and not for the counts.", "The d shell of Ca is wide enough to take in part of the neighbours' states, so its weight in the filled states can be too high.", "These states are calculated without spin–orbit coupling, which would split Te 5p.", "The remaining notes are on the crystal's structure and ground state.", "The gap in r²SCAN+rVV10 is typically 20 to 30% too narrow, by our tests.", "With spin–orbit coupling a gap in r²SCAN+rVV10 is usually too narrow, so it needn't be nearer the real one than the gap without."], "values": {"filled_shells": {"N 2p": {"electrons_per_atom": 3.1, "centre_eV": -7.83, "lower_mark_eV": -9.9, "upper_mark_eV": -7.1}, "Te 5s": {"electrons_per_atom": 1.8, "centre_eV": -9.77, "lower_mark_eV": -10.1, "upper_mark_eV": -9.5}, "Te 5p": {"electrons_per_atom": 5.4, "centre_eV": -1.28, "lower_mark_eV": -2.3, "upper_mark_eV": -0.6}}, "shares_within_0.3_eV_of_the_valence_band_top_percent": {"Te 5p": 90, "Ca 3d": 7, "N 2p": 1, "the rest": 1}, "shares_within_0.3_eV_of_the_conduction_band_bottom_percent": {"N 2p": 73, "Ca 3d": 20, "Te 5p": 2, "the rest": 6}, "shares_of_the_highest_filled_state_percent": {"Te 5p": 95, "Ca 3d": 3, "the rest": 1}, "shares_of_the_lowest_empty_state_percent": {"N 2p": 65, "Ca 3d": 28, "the rest": 7}}, "structure": {"cell": {"a": 9.361, "b": 4.4, "c": 8.878, "beta": 103.75}, "sites": [["Ca", "4e", 0.1619, 0.2485, 0.4156], ["N", "4e", 0.4471, 0.0596, 0.4868], ["Te", "4e", 0.1853, 0.7498, 0.1714]], "relaxed_in": "r²SCAN+rVV10", "starting_structure": "a calculated one from the Alexandria database"}, "ground_state": {"method": "r²SCAN+rVV10", "program": "our DFT code", "energy_above_hull_meV_per_atom": 102, "magnetic_order": "none"}, "run_times": {"this_property": ["Our DFT code, r²SCAN+rVV10 single point with density of states, 2 runs (12 atoms, 54 k-points, 546-point k-mesh for the density of states): 25 to 28 s each on 16 vCPUs (AMD EPYC).", "Of these, the runs added for the analysis of the shells (methods run: r²SCAN+rVV10) used 7.5 vCPU-minutes.", "Of these, the runs added for the analysis of the band edges (methods run: r²SCAN+rVV10) used 6.7 vCPU-minutes.", "A calculation may also rest on runs that weren't added for it."]}}